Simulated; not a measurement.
{"formula": "C3H2AgN3O3", "space_group": "P2_1/c", "property": "refractive index and optical absorption", "method": {"name": "r²SCAN+rVV10 by independent particles, moved to HSE06's gap, without excitons, local fields, phonons or spin–orbit coupling", "program": "dft", "known_error": "In our tests on 54 crystals with direct gaps over 1.2 eV, it missed the refractive index measured below the gap by 3% on average, while Abbe numbers were about a quarter too high, and absorption near the edge was often only half the measured."}, "notes": ["Local fields, which are strong in a molecule or a molecular ion, would lower the index most along its bonds, and can halve the birefringence, though they hardly changed a carbonate's.", "The onsets share the error of HSE06's gap. In our tests on 80 compounds of Cu or Ag, HSE06 missed the measured gap by 0.35 eV on average, and was usually too narrow.", "Coordinates of k are in the reciprocal axes of the conventional cell.", "The remaining notes are on the crystal's structure and ground state.", "r²SCAN+rVV10 puts Cu's and Ag's filled d levels too high, so such a compound's gap is typically 0.6 to 1.1 eV too narrow, and can close."], "values": {"refractive_index_at_long_wavelengths": 1.93, "electronic_permittivity": 3.74, "refractive_index_at_589_nm": 2.01, "refractive_index_at_589_nm_by_polarisation": {"at 22° from a": 1.63, "along b": 2.14, "at 29° from c": 2.19}, "birefringence_at_long_wavelengths": 0.513, "birefringence_at_589_nm": 0.563, "abbe_number": 17, "onset_of_direct_absorption_at_1_per_μm_eV": 3.9, "onset_above_band_gap_eV": 0.4, "onset_of_direct_absorption_at_10_per_μm_eV": 4.05, "direct_absorption_at_589_nm_per_μm": 0, "efficiency_of_an_ideal_solar_cell_0.5_μm_thick_by_direct_absorption_percent": 0.1}, "structure": {"cell": {"a": 3.418, "b": 15.458, "c": 9.511, "beta": 97.01}, "sites": [["Ag", "4e", 0.2441, 0.0751, 0.1745], ["C", "4e", 0.2506, 0.0852, 0.6535], ["C", "4e", 0.4171, 0.1478, 0.7591], ["C", "4e", 0.3995, 0.6175, 0.6115], ["O", "4e", 0.2107, 0.231, 0.134], ["O", "4e", 0.2899, 0.0052, 0.6817], ["O", "4e", 0.4272, 0.7158, 0.1634], ["N", "4e", 0.0578, 0.1118, 0.5323], ["N", "4e", 0.2655, 0.5887, 0.5031], ["N", "4e", 0.4013, 0.2366, 0.7425], ["H", "4e", 0.0283, 0.1759, 0.5126], ["H", "4e", 0.0652, 0.568, 0.0406]], "relaxed_in": "r²SCAN+rVV10", "starting_structure": "a measured one from the Crystallography Open Database"}, "ground_state": {"method": "r²SCAN+rVV10", "program": "dft", "energy_above_hull_meV_per_atom": 456, "magnetic_order": "none"}, "notes_on_the_results": {"notes": ["Every transition is moved up by 1.15 eV, which makes the least direct gap 3.88 eV, as in HSE06. The band gap in HSE06 is 3.50 eV, and without phonons nothing is absorbed between the two.", "The transition across r²SCAN+rVV10's least direct gap, at the zone-boundary point k = (0.5, 0, 0), is weak: its Kane energy 2|p|²/m is 0.16 eV, as a mean over polarisations. That is summed over the 2 transitions within about 0.03 eV of the lowest. The first transition at that point whose mean Kane energy is 1 eV or more lies 1.55 eV higher.", "Some polarisation reaches 1 per μm at 3.88 eV, and at 4.03 eV all of them do, a spread of 0.15 eV. The first polarisation lies at 39° from a and the last at 40° from a, 78° apart.", "Up to 11 eV, the mean ε₂, smoothed by 0.1 eV, has peaks of 5.5 at 4.2 eV, 6.2 at 6.1 eV, 1.5 at 8.3 eV and 2.2 at 10.1 eV."]}, "run_times": {"this_property": ["HSE06 single point with band energies (48 atoms, 24 k-points, bands at 4 k-points): 42 s on 32 vCPUs (AMD EPYC).", "r²SCAN+rVV10 single point with independent-particle optics (48 atoms, 48 k-points, 251 bands, k·p interpolation between the k-points): 57 s on 16 vCPUs (AMD EPYC).", "r²SCAN+rVV10 single point with independent-particle optics (48 atoms, 48 k-points, 1 k-point for the optics, 68 empty bands): 30 s on 16 vCPUs (AMD EPYC).", "Together these used 46 vCPU-minutes."]}}